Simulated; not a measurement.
{"formula": "Ba3ReN4", "space_group": "Pmn2_1", "property": "Bader charges", "method": {"name": "r²SCAN, with Bader's analysis of the density", "program": "our DFT code", "known_error": "In our tests on over 100 crystals, our DFT code's and VASP's mean charges of an element differed by 0.01 e in the median, and by about 0.3 e at most, in perchlorates, where our DFT code's match a calculation with all the electrons."}, "notes": ["Sites are numbered by element in the order of the structure's list, and are given only where an element's atoms differ by 0.05 e or more.", "A Bader charge is not an oxidation state: in a salt it's usually smaller, and in an alloy it also counts how the atoms share the space.", "Our own script averages the atoms' charges, and gives any maximum of the density on a bond between two like atoms of a non-metal or metalloid to those atoms.", "Electrons between the atoms, as in an electride, count as an atom's unless the density has a maximum there.", "The values leave out spin–orbit coupling.", "The remaining notes are on the crystal's structure and ground state.", "r²SCAN can give a metal moments that are too large, or that the real one lacks, and can choose the wrong order."], "caution": "The crystal's structure or ground state is in some doubt; see the notes after the results.", "values": {"mean_charges_e": {"Ba": 1.26, "Re": 2.2, "N": -1.49}, "charges_of_unlike_sites_e": {"Ba1": 1.15, "Ba2": 1.31}, "mean_basin_volumes_Å3": {"Ba": 30.5, "Re": 14.0, "N": 18.9}}, "structure": {"cell": {"a": 8.143, "b": 7.558, "c": 5.883}, "sites": [["Ba", "2a", 0, 0.1248, 0], ["Ba", "4b", 0.2417, 0.3445, 0.4883], ["Re", "2a", 0, 0.8307, 0.5363], ["N", "2a", 0, 0.0703, 0.481], ["N", "2a", 0, 0.811, 0.8445], ["N", "4b", 0.1869, 0.7209, 0.4392]], "relaxed_in": "r²SCAN", "starting_structure": "a calculated one from the Alexandria database"}, "ground_state": {"method": "r²SCAN", "program": "our DFT code", "energy_above_hull_meV_per_atom": 100, "magnetic_order": "ferromagnetic", "kind_of_order_is_decided_in_this_method": false}, "notes_on_the_results": {"notes": ["The remaining notes are on the crystal's structure and ground state.", "The crystal lies 100 meV per atom above another structure of this formula, one built by analogy with a form of Ba₃WN₄, in space group Pbca.", "The magnetic order is undecided, since a rougher run with opposed spins, which are slight within the atomic spheres, ended near or below parallel spins and wasn't followed up.", "The ground state's bands, in r²SCAN, touch or overlap only slightly, and that functional can close a real gap."]}, "run_times": {"this_property": ["Our DFT code, r²SCAN single point with Bader charges (16 atoms, 240 k-points, spin-polarised): 5.5 min on 4 vCPUs (Intel Xeon 6975P-C)."]}}